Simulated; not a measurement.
{"formula": "CuAlS2", "space_group": "I-42d", "property": "barrier to an ion's migration", "of": {"ion": "Cu", "charge": 1, "mechanism": "interstitial", "path": "the easiest that leads in all three directions"}, "method": {"name": "r²SCAN in a supercell, on paths from nudged elastic bands in the learned potential PET-MAD", "program": "The DFT code, with UPET 0.3.1 and ASE 3.30 for the paths", "known_error": "For insulators' own interstitials we have compared only four barriers with measurements, and plain r²SCAN was 0.2 to 0.4 eV too low for F in three fluorites, and 0.06 for Ag in AgBr."}, "notes": ["The barrier is the least energy, above the lowest form of one isolated interstitial, at which the hops that were found join into one network in three directions. The energy to make the interstitial, its binding to other defects, and zero-point motion are left out.", "The supercell has 64 atoms and repeats every 10.6 Å, with the crystal's lattice held. The interstitial is made by adding Cu⁺, against a uniform background charge, so no polaron goes with it.", "The potential's own values, the hops' lengths and the size corrections come from structures that the learned potential PET-MAD relaxed and DFT didn't. The potential was trained on r²SCAN, and has no notion of charge.", "Each energy has its own size correction, for the strain between the defect and its periodic copies, which the potential finds in a cell of 320 atoms.", "Fixed settings of the search for hops, unless a run says otherwise: BFGS relaxes the defect's forms to 0.015 eV/Å or for 150 steps, whichever comes first. A band starts with 5 to 9 images between its ends, and has springs of 1 eV/Å² and the improved tangent. FIRE moves it to 0.3 eV/Å or for 25 steps, and then, with its top image climbing and looser limits for the others, to 0.04 eV/Å or for 80 steps. A band that passes a resting place is split there. A top image that hasn't settled is then moved on its own, by BFGS. A hop is given up if its ends relax to other places, if over 0.12 eV/Å is left on its top image, or if an atom jumps over 2.2 Å between images. In a larger cell BFGS relaxes each form and saddle to 0.01 eV/Å or for 110 steps, with a saddle kept from moving along its band. Any band still running 120 minutes into the search is stopped, and so is any relaxation at 180 minutes.", "Fixed settings of DFT's correction of a hop: it takes up to 10 quasi-Newton steps, which start from the potential's force constants and move no atom over 0.2 Å. They end once the next is predicted to change the energy by under 0.02 eV, or 0.06 after the last that is allowed, and that change is added. A saddle whose first forces reach 0.15 eV/Å (rms) is also tested by a step off it, if any step is left.", "The remaining notes are on the crystal's structure and ground state.", "r²SCAN puts Cu's and Ag's filled d levels too high, so such a compound's gap is typically 0.6 to 1.1 eV too narrow, and can close."], "caution": "Some of these results are doubtful; see the notes after them.", "values": {"barrier_in_all_three_directions_eV": 0.24, "hops_calculated_in_DFT": [{"between": "form B and form D", "length_Å": 1.22, "saddle_above_the_lowest_form_eV": 0.2}, {"between": "form A and form D", "atoms_move_by_Å": [1.49, 1.22], "saddle_above_the_lowest_form_eV": 0.21}, {"between": "form B and form C", "atoms_move_by_Å": [2.26, 1.32], "saddle_above_the_lowest_form_eV": 0.24}, {"between": "form D and form C", "length_Å": 1.54, "saddle_above_the_lowest_form_eV": 0.24}, {"between": "form B and form C", "atoms_move_by_Å": [1.56, 1.32], "saddle_above_the_lowest_form_eV": 0.24}, {"between": "form B and form C", "atoms_move_by_Å": [1.31, 1.08], "saddle_above_the_lowest_form_eV": 0.25}], "energy_above_the_lowest_form_eV": {"form A": 0.0, "form B": 0.19, "form D": 0.19, "form C": 0.24}, "neighbours_of_the_ion_that_moves_farthest": {"at_the_limiting_saddle": "2 S at 2.20 to 2.25 Å and 1 Al at 2.64 Å", "nearest_other_atom_there": "Cu at 2.40 Å", "nearest_S_there_had_they_not_moved": "2.08 Å"}, "size_correction_in_the_barrier_eV": 0.0, "by_the_learned_potential_alone": {"barrier_in_all_three_directions_eV": 0.25, "energies_along_the_limiting_hop_without_size_correction_eV": [0.01, 0.11, 0.18, 0.23, 0.26, 0.23, 0.19], "limiting_hop_bows_by_Å": 0.0}}, "structure": {"cell": {"a": 5.294, "c": 10.478}, "sites": [["Cu", "4a", 0, 0, 0], ["Al", "4b", 0, 0, 0.5], ["S", "8d", 0.2568, 0.25, 0.125]], "relaxed_in": "r²SCAN", "starting_structure": "a measured one from the Crystallography Open Database"}, "ground_state": {"method": "r²SCAN", "program": "dft", "energy_above_hull_meV_per_atom": 0, "magnetic_order": "none"}, "notes_on_the_results": {"notes": ["As the potential relaxes it, without DFT, the interstitial can rest in several forms. Form A is at (0.00, 0.00, 0.75), with 4 S at 2.35 Å and 3 Al at 2.73 to 2.76 Å. Form B, which is 0.18 eV higher, is at (0.16, 0.03, 0.78), with 2 S at 2.15 to 2.19 Å, 1 more S at 2.71 Å and 3 Al at 2.79 to 3.13 Å. Form C, which is 0.20 eV higher, is a pair of Cu atoms 2.35 Å apart, in place of one on a site of Cu. Form D, which is 0.21 eV higher, is a pair of Cu atoms 2.39 Å apart, in place of one on a site of Cu.", "For the lowest interstitial, 1 of the other forms and 3 of the other saddles, DFT's energy is that of a structure which the potential relaxed and DFT didn't, since DFT's forces on it were already small.", "On the potential's interstitial and saddle, r²SCAN found forces of 0.04 eV/Å (rms). Relaxing the saddle in r²SCAN moved atoms by up to 0.20 Å. That took 1 step for the saddle.", "No barrier is given for the easiest path, since one candidate hop's saddle wasn't reached or wasn't sought, and the learned potential's rough energy halfway along it leaves open that this hop gives a lower path.", "In the supercell the potential has 0.22 eV for the saddle that limits its own easiest path, and on the same structures, with no atom moved, a second potential, PET-OMat, has 0.17 eV.", "The search follows a limited number of forms and hops, and can miss a lower path. Of 30 candidate hops, 15 were followed to a saddle, and 5 of those proved to be several hops in a row."]}, "run_times": {"this_property": ["The learned potential PET-MAD, relaxations and nudged elastic bands for an interstitial's hops (65 atoms, at least 15 paths, minima and saddles relaxed again with 321 atoms): 13 min on 16 vCPUs (Intel Xeon).", "The learned potential PET-MAD, finite-difference Hessian to precondition DFT's steps, 10 runs (65 atoms): 28 to 41 s each on 4 vCPUs, summing to 6.0 min.", "r²SCAN single point, 15 runs (65 atoms, 1 k-point, charged cell): 23 to 30 s each on 4 vCPUs (AMD EPYC), summing to 6.5 min.", "Together these used 4.3 vCPU-hours."]}}